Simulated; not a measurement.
{"series": "Ir(cod)(Cp)* + O* → Ir(cyclo[CCH2CH2CHCHCH2CH2CH])(Cp)* + OH* (cod is 1,5-cyclooctadiene, C8H12) (Cp is cyclopentadienyl, C5H5), on the clean faces of conductors", "what_changes": "the face", "about": "These values are gathered from the members' own records, and the series may have further members that aren't given here. A pair of members is compared in the methods that have both. The methods disagree on it if two put it in opposite orders, each by more than any stated margin, and it's otherwise too close to tell if one is within that margin. Signs are counted likewise. A percentage is null where the mean size is within the margin. Agreement between methods doesn't show that they're right.", "quantities": [{"quantity": "the reaction's energy, in eV", "methods_and_checks": ["Plane-wave PAW DFT. rev-vdW-DF2 made the structures and vibrations, from starts that learned potentials proposed, and r²SCAN+rVV10, optB88-vdW and RPBE are single points on those structures. optB88-vdW is close kin to rev-vdW-DF2, so their agreement shows little, and RPBE has no dispersion, so it binds large fragments too weakly. A star marks what is adsorbed. Each fragment is alone in its cell on a clean face, where a film that grows is crowded and rough. Energies are electronic, with no zero-point energy unless they say so. Against 9 binding energies of H, O and small molecules on Ru, Rh and Ir, derived from measurements, the mean absolute error was 0.33 eV (29% of the mean size) in rev-vdW-DF2, 0.49 (43%) in r²SCAN+rVV10, 0.33 (29%) in optB88-vdW and 0.29 (25%) in RPBE. In rev-vdW-DF2, all of them were too strong. RPBE's error is mostly that of NH₃ and two alkanes, which it binds too weakly or not at all. In rev-vdW-DF2, 7 differences between them of over 0.2 eV (0.61 on average) were 25% off, and 100% had the right sign. So rev-vdW-DF2 missed our pass mark (0.2 eV and 25%, with differences under 50% off and 85% right in sign). Trends between faces are barely tested. No measured case had a halogen, a precursor or a large ligand, or was on Mo or a compound. In all 26 whole reactions that were checked against tabulated enthalpies (of metal halides, carbonyls and RuO₄), all four methods put the way from the gaseous precursor to the film too far uphill, by a mean 1.6 to 1.9 eV a molecule (47% to 57% of the mean size). Their spread doesn't show this error, and how it's shared among the steps is unknown."], "members": [{"member": "Ir(100)", "note": "Ir(cod)(Cp)* is taken as it lands from the gas, with no full bond from its Ir to the slab. A form with one may be much lower, and may be the one in which it lands on another face. Ir(cyclo[CCH2CH2CHCHCH2CH2CH])(Cp)* has a ring that lies on the slab, and holds its Ir by only one carbon, so it's well on the way to splitting.", "rev-vdW-DF2": -3.37, "r²SCAN+rVV10": -3.71, "optB88-vdW": -3.23, "RPBE": -2.04}, {"member": "Ir(111)", "note": "Ir(cod)(Cp)* is taken as it lands from the gas, with no full bond from its Ir to the slab. A form with one may be much lower, and may be the one in which it lands on another face. Ir(cyclo[CCH2CH2CHCHCH2CH2CH])(Cp)* has a ring that lies on the slab, and holds its Ir by only one carbon, so it's well on the way to splitting.", "rev-vdW-DF2": -2.41, "r²SCAN+rVV10": -2.71, "optB88-vdW": -2.24, "RPBE": -1.22}, {"member": "Ir(211)", "note": "Ir(cod)(Cp)* has a ring that lies on the slab, and holds its Ir by only one carbon, so it's well on the way to splitting. Ir(cyclo[CCH2CH2CHCHCH2CH2CH])(Cp)* has a ring that lies on the slab, and holds its Ir by only one carbon, so it's well on the way to splitting.", "rev-vdW-DF2": -1.43, "r²SCAN+rVV10": -1.65, "optB88-vdW": -1.4, "RPBE": -1.71}], "agreement": {"margin": 0.05, "all methods but RPBE": {"on_each_member's_sign": {"agree": 3, "disagree": 0}, "on_each_pair's_order": {"agree": 3, "disagree": 0}}, "all methods": {"on_each_member's_sign": {"agree": 3, "disagree": 0}, "on_each_pair's_order": {"agree": 2, "disagree": 1}}, "r²SCAN+rVV10 against rev-vdW-DF2": {"on_each_member's_sign": {"agree": 3, "disagree": 0}, "on_each_pair's_order": {"agree": 3, "disagree": 0}, "mean_difference": -0.287, "mean_absolute_difference_as_percent_of_the_mean_size": 11.9, "mean_absolute_difference_in_changes_between_members_as_percent_of_their_mean_size": 6.2}, "optB88-vdW against rev-vdW-DF2": {"on_each_member's_sign": {"agree": 3, "disagree": 0}, "on_each_pair's_order": {"agree": 3, "disagree": 0}, "mean_difference": 0.113, "mean_absolute_difference_as_percent_of_the_mean_size": 4.7, "mean_absolute_difference_in_changes_between_members_as_percent_of_their_mean_size": 7.2}, "RPBE against rev-vdW-DF2": {"on_each_member's_sign": {"agree": 3, "disagree": 0}, "on_each_pair's_order": {"agree": 2, "disagree": 1}, "mean_difference": 0.747, "mean_absolute_difference_as_percent_of_the_mean_size": 38.8, "mean_absolute_difference_in_changes_between_members_as_percent_of_their_mean_size": 83.0}}}, {"quantity": "the barrier, as the rise from the reactants to the highest of them, the top and the products, in eV", "methods_and_checks": ["Plane-wave PAW DFT. rev-vdW-DF2 made the structures and vibrations, from starts that learned potentials proposed, and r²SCAN+rVV10, optB88-vdW and RPBE are single points on those structures. optB88-vdW is close kin to rev-vdW-DF2, so their agreement shows little, and RPBE has no dispersion, so it binds large fragments too weakly. A star marks what is adsorbed. Each fragment is alone in its cell on a clean face, where a film that grows is crowded and rough. Energies are electronic, with no zero-point energy unless they say so. Against 15 barriers of small molecules on Ru, Rh, Ir and NiAl, derived from measurements (three are those of functionals that match molecular beams, one of them RPBE), the mean absolute error was 0.41 eV (46% of the mean size) in rev-vdW-DF2, 0.50 (55%) in r²SCAN+rVV10, 0.35 (39%) in optB88-vdW and 0.16 (18%) in RPBE. On average rev-vdW-DF2 put the 7 from the gas 0.56 eV (77%) too low, the 5 splittings on the surface 0.29 eV (31%) too low and the 3 recombinations 0.28 eV (22%) too high. In rev-vdW-DF2, 29 differences between them of over 0.2 eV (0.87 on average) were 58% off, and 86% had the right sign. So rev-vdW-DF2 missed our pass mark (0.2 eV and 25%, with differences under 50% off and 85% right in sign). RPBE met it. Trends between faces are barely tested. No measured case had a halogen, a precursor or a large ligand, or was on Mo or a silicide. In all 26 whole reactions that were checked against tabulated enthalpies (of metal halides, carbonyls and RuO₄), all four methods put the way from the gaseous precursor to the film too far uphill, by a mean 1.6 to 1.9 eV a molecule (47% to 57% of the mean size). Their spread doesn't show this error, and how it's shared among the steps is unknown."], "members": [{"member": "Ir(100)", "note": "Ir(cod)(Cp)* is taken as it lands from the gas, with no full bond from its Ir to the slab. A form with one may be much lower, and may be the one in which it lands on another face. Ir(cyclo[CCH2CH2CHCHCH2CH2CH])(Cp)* has a ring that lies on the slab, and holds its Ir by only one carbon, so it's well on the way to splitting. ", "r²SCAN+rVV10": 2.07, "optB88-vdW": 1.73, "RPBE": 1.99}, {"member": "Ir(111)", "note": "Ir(cod)(Cp)* is taken as it lands from the gas, with no full bond from its Ir to the slab. A form with one may be much lower, and may be the one in which it lands on another face. Ir(cyclo[CCH2CH2CHCHCH2CH2CH])(Cp)* has a ring that lies on the slab, and holds its Ir by only one carbon, so it's well on the way to splitting. ", "optB88-vdW": 0.75, "RPBE": 1.04}, {"member": "Ir(211)", "note": "Ir(cod)(Cp)* has a ring that lies on the slab, and holds its Ir by only one carbon, so it's well on the way to splitting. Ir(cyclo[CCH2CH2CHCHCH2CH2CH])(Cp)* has a ring that lies on the slab, and holds its Ir by only one carbon, so it's well on the way to splitting. ", "rev-vdW-DF2": 0.98, "r²SCAN+rVV10": 1.01, "optB88-vdW": 1.1, "RPBE": 1.25}]}]}